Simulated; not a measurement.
{"formula": "Cs2Pu3RuO12", "space_group": "C2/m", "property": "refractive index and optical absorption", "method": {"name": "r²SCAN by independent particles, moved to HSE06's gap, without excitons, local fields, phonons or spin–orbit coupling", "program": "dft", "known_error": "We have no test on magnets, and in our tests on 54 other crystals with direct gaps over 1.2 eV, it missed the refractive index measured below the gap by 3% on average."}, "notes": ["Spin–orbit coupling, which is left out, splits a partly filled f shell, and may change the gap and this spectrum markedly.", "The onsets share the error of HSE06's gap. We have no test on such magnets, and in our tests on four magnetic dioxides of actinides HSE06 missed the measured gap by 0.3 eV on average.", "Coordinates of k are in the reciprocal axes of the conventional cell.", "The remaining notes are on the crystal's structure and ground state.", "A partly filled 5f shell has several states in r²SCAN, and a calculation can end in one that is up to 0.1 eV per atom above the lowest, with another gap and another ranking of the magnetic orders. An order of the 5f electrons can distort a crystal far more here than it really does: in our tests it strained a cubic one by 3.5%.", "r²SCAN puts the filled 5f levels of plutonium too high and the empty ones too low, so the real gap may be much wider than r²SCAN's, as it was by 1.5 to 2 eV in our tests of three dioxides.", "r²SCAN can choose the wrong magnetic order, or give one to a crystal that really has none."], "caution": "Some of these results are doubtful; see the notes after them.", "structure": {"cell": {"a": 13.035, "b": 7.816, "c": 7.411, "beta": 122.83}, "sites": [["Cs", "4i", 0.379, 0, 0.1435], ["Pu", "2a", 0, 0, 0], ["Pu", "4f", 0.25, 0.25, 0.5], ["Ru", "2c", 0, 0, 0.5], ["O", "4i", 0.0614, 0, 0.8117], ["O", "4i", 0.3194, 0, 0.5509], ["O", "8j", 0.1163, 0.1747, 0.5625], ["O", "8j", 0.1354, 0.2042, 0.1918]], "relaxed_in": "r²SCAN", "starting_structure": "a calculated one from the Alexandria database"}, "values": {"refractive_index_at_long_wavelengths": 2.4, "electronic_permittivity": 5.74, "refractive_index_at_589_nm": 2.83, "refractive_index_at_589_nm_by_polarisation": {"nearly perpendicular to the ab plane": 2.64, "along b": 2.9, "at 6° from a": 2.95}, "birefringence_at_long_wavelengths": 0.13, "birefringence_at_589_nm": 0.307, "abbe_number": null, "onset_of_direct_absorption_at_1_per_μm_eV": 2.03, "onset_above_band_gap_eV": 0.24, "onset_of_direct_absorption_at_10_per_μm_eV": 2.46, "direct_absorption_at_589_nm_per_μm": 2.8, "efficiency_of_an_ideal_solar_cell_0.5_μm_thick_by_direct_absorption_percent": 20.3}, "ground_state": {"method": "r²SCAN", "program": "dft", "energy_above_hull_meV_per_atom": 75, "magnetic_order": "ferromagnetic"}, "notes_on_the_results": {"notes": ["Every transition is moved up by 1.53 eV, which makes the least direct gap 1.81 eV, as in HSE06. The band gap in HSE06 is 1.79 eV, and without phonons nothing is absorbed between the two.", "The transition across r²SCAN's least direct gap, at the zone-boundary point k = (1, 0, −0.5), is forbidden or nearly so: its Kane energy 2|p|²/m is under 0.01 eV. The first transition at that point whose mean Kane energy is 1 eV or more lies 1.96 eV higher.", "Some polarisation reaches 1 per μm at 2.02 eV, and at 2.11 eV all of them do, a spread of 0.09 eV. The first polarisation lies along b and the last at 12° from c, 90° apart.", "Up to 9 eV, the mean ε₂, smoothed by 0.1 eV, has peaks of 4.2 at 2.9 eV, 6.4 at 4.0 eV and 4.3 at 7.1 eV.", "Light of 589 nm lies above the direct gap, so the index there is the real part of a complex one, which we haven't tested and which can change fast with the wavelength. The mean index rises by 0.2287 from 656 to 486 nm, for an Abbe number of 8.0, which doesn't count, since the crystal absorbs at or near those wavelengths.", "Sunlight (AM1.5G) offers 20.0 mA/cm² above the band gap of 1.79 eV, of which a film 500 nm thick on a mirror, with no reflection at its front, absorbs 14.9. With only the radiative loss of a perfect absorber with that gap, a film's efficiency would be 20.3%. That is as uncertain as the absorption near the edge.", "The shift exceeds the gap that it corrects, so the strength of the absorption near the edge is uncertain. Where that absorption is strong, the index is uncertain too, even at long wavelengths. In a magnet one shift for all transitions is crude, and those within an ion's own shell, which colour many such crystals, are missing. With Pu, spin–orbit coupling could lower the edge by anything from almost nothing to about 1.2 eV, and no value from this spectrum is corrected for that. If p, d or f levels of Pu form a band edge, spin–orbit coupling mixes them, which can brighten a weak or forbidden transition, though not one that parity forbids, and can shrink the spread between polarisations. r²SCAN misplaces the f levels of Pu, so the transitions from or to them are unreliable.", "HSE06 can hold up moments and open a false gap in a compound of a 4d or 5d metal that is really a metal, as many ruthenates and molybdates are.", "The remaining notes are on the crystal's structure and ground state.", "The crystal's relaxation began in space group R-3m with 18 atoms in the primitive cell, and didn't keep that symmetry.", "The ground state's moments on plutonium are the spins alone, without the orbital moments that spin–orbit coupling brings. The real moments on plutonium, and their order, may be quite different, or they may vanish.", "The ground state leaves out spin–orbit coupling, which is strong on Ru, and can change or remove the moments, and with them the order and any gap.", "A further run with spin–orbit coupling ended with markedly other moments than the ground state's, which may or may not be the coupling's doing."]}, "run_times": {"this_property": ["HSE06 single point with band energies, 2 runs (18 atoms, 3×3×3 k-mesh, bands at 5 k-points, spin-polarised): 7.0 to 11 min each on 16 vCPUs (Intel Xeon).", "PBEsol+U single point, 2 runs (18 atoms, 2×2×2 k-mesh, spin-polarised): 32 to 52 s each on 4 vCPUs (Intel Xeon).", "PBEsol+U search for the lowest filling of the orbitals (18 atoms, 2×2×2 k-mesh, spin-polarised, light settings): 3.6 min on 4 vCPUs (Intel Xeon).", "r²SCAN single point with independent-particle optics, 2 runs (18 atoms, 5×5×5 k-mesh, spin-polarised): 6.4 min (1 k-point for the optics, 63 empty bands) and 17 min (105 empty bands, k·p interpolation between the k-points) on 16 vCPUs (Intel Xeon).", "Together these used 11 vCPU-hours."]}}